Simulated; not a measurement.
{"formula": "Ti12ZnGa3", "space_group": "P4/mmm", "property": "orbital make-up of the electronic states", "method": {"name": "r²SCAN, with Löwdin's projections of the states", "program": "our DFT code", "known_error": "In our tests on 61 crystals, our DFT code and VASP agreed within 0.05 eV on a centre and 1 point on a share nine times in ten, but another choice of orbitals often changes a share by 10 to 60% of itself, and typically moves a centre by 0.1 eV, or by 0.3 for an early metal's d and 0.7 for a metal's p."}, "notes": ["Our DFT code projects the states on free atoms' orbitals, made orthogonal by Löwdin's method, and our own script averages over energy, so counts and shares are approximate.", "A shell's centre is the mean energy of the middle 80% of its filled states, over all its element's atoms, and its marks are the means around their 10% and 90% points. Its count includes its share of the bonds, so a formally empty shell has one too.", "In our tests against measurement (in arXiv:1505.05245 and arXiv:2007.11150), r²SCAN put the d states of Zn and Cd 1.6 to 3.2 eV too high.", "Energies are from the Fermi level, and states are counted down to −17 eV. A shell may have gaps between its marks, so its centre is a mean and needn't be a level. Weight in a distant band can pull a mark far out, and the centre too.", "Densities of states are of both spins, and are converged to about 5%, except beside narrow peaks and in dips. Those at the Fermi level are averaged over about 0.1 eV, so beside a steep edge they take in its tail.", "The rest of the states lies in shells that aren't named, such as most elements' outer s, or in no orbital, as between the atoms. Most metals' empty p shells aren't projected on, so their neighbours' counts and shares take in part of that weight."], "caution": "The crystal's structure or ground state is in some doubt; see the notes after the results.", "values": {"filled_shells": {"Ti 3d": {"electrons_per_atom": 3.0, "centre_eV": -1.26, "lower_mark_eV": -3.3, "upper_mark_eV": -0.3}, "Zn 3d": {"electrons_per_atom": 9.9, "centre_eV": -7.02, "lower_mark_eV": -7.1, "upper_mark_eV": -6.9}, "Ga 4s": {"electrons_per_atom": 1.2, "centre_eV": -7.05, "lower_mark_eV": -8.1, "upper_mark_eV": -4.6}, "Ga 4p": {"electrons_per_atom": 2.8, "centre_eV": -2.62, "lower_mark_eV": -4.4, "upper_mark_eV": -1.3}}, "states_at_the_fermi_level_per_eV_per_atom": 0.89, "mean_states_per_eV_per_atom_in_ranges_from_the_fermi_level": {"−1.5 to 0 eV": 1.04, "−0.3 to 0 eV": 0.94, "0 to 0.3 eV": 0.75, "0 to 1.5 eV": 0.94}, "shares_at_the_fermi_level_percent": {"Ti 3d": 86, "Ga 4p": 4, "the rest": 10}, "states_at_the_fermi_level_per_eV_per_atom_of_its_element": {"Ti 3d": 1.03, "Zn 3d": 0.017, "Ga 4s": 0.012, "Ga 4p": 0.17}}, "structure": {"cell": {"a": 4.027, "c": 15.956}, "sites": [["Ti", "1a", 0, 0, 0], ["Ti", "1b", 0, 0, 0.5], ["Ti", "2g", 0, 0, 0.2494], ["Ti", "4i", 0, 0.5, 0.1252], ["Ti", "4i", 0, 0.5, 0.375], ["Zn", "1c", 0.5, 0.5, 0], ["Ga", "1d", 0.5, 0.5, 0.5], ["Ga", "2h", 0.5, 0.5, 0.2493]], "relaxed_in": "r²SCAN", "starting_structure": "a calculated one from the Alexandria database"}, "ground_state": {"method": "r²SCAN", "program": "our DFT code", "energy_above_hull_meV_per_atom": 10, "magnetic_order": "antiferromagnetic"}, "notes_on_the_results": {"notes": ["Within 1.5 eV of the Fermi level the density of states, per eV and atom and averaged over about 0.1 eV, is highest (1.62) at +0.65 eV. It stays above half of that from +0.28 to +1.03 eV. Within 1.5 eV of the Fermi level it is lowest (0.27) at +1.30 eV.", "The remaining notes are on the crystal's structure and ground state.", "DFT often gives a metal weak moments that the real one lacks, so this one's may not be real."]}, "run_times": {"this_property": ["Our DFT code, r²SCAN single point with density of states (16 atoms, 243 k-points, 1,280-point k-mesh for the density of states, spin-polarised): 2.2 min on 16 vCPUs (AMD EPYC)."]}}